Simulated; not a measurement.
{"formula": "Cs4SrSn3Se9", "space_group": "R3", "property": "electric field gradients and quadrupole couplings", "method": {"name": "r²SCAN+rVV10", "program": "dft", "known_error": "In our tests on 74 crystals, 83 quadrupole couplings of various elements lay typically 10% from the measured ones, and within 25% four times in five, though small ones can be far off."}, "notes": ["The gradients are for atoms at rest. Vzz is the tensor's principal value of largest size. A coupling is the size of eQVzz/h, for the isotope's tabulated quadrupole moment Q (Stone, IAEA, INDC(NDS)-0833, 2021). A site's number counts its element's sites in the structure's order.", "Spin–orbit coupling is left out, which can move the gradients at and beside Sn. In our tests it moved some heavy elements' by next to nothing, and Bi's in Bi₂Se₃ by over half.", "The remaining notes are on the crystal's structure and ground state.", "The gap in r²SCAN+rVV10 is typically 20 to 30% too narrow, by our tests."], "caution": "Some of these results are doubtful; see the notes after them.", "values": {"sites": {"Cs1": {"Vzz_1e21_V_per_m2": -6.14, "asymmetry": 0.0, "Vzz_axis": "along c", "isotope": "133Cs", "quadrupole_coupling_size_MHz": 0.509, "highest_NQR_line_MHz": 0.109}, "Cs2": {"Vzz_1e21_V_per_m2": 3.57, "asymmetry": 0.27, "Vzz_axis": "at 58° to its shortest bond (to Se)", "isotope": "133Cs", "quadrupole_coupling_size_MHz": 0.296, "highest_NQR_line_MHz": 0.063}, "Sr": {"Vzz_1e21_V_per_m2": -1.11, "asymmetry": 0.0, "isotope": "87Sr", "quadrupole_coupling_size_MHz": 8.2, "highest_NQR_line_MHz": 1.37}, "Sn": {"Vzz_1e21_V_per_m2": 9.83, "asymmetry": 0.85}, "Se1": {"Vzz_1e21_V_per_m2": -32.4, "asymmetry": 0.43}, "Se2": {"Vzz_1e21_V_per_m2": 36.3, "asymmetry": 0.06}, "Se3": {"Vzz_1e21_V_per_m2": 36.3, "asymmetry": 0.15}}}, "structure": {"cell": {"a": 14.534, "c": 9.732}, "sites": [["Cs", "3a", 0, 0, 0], ["Cs", "9b", 0.0043, 0.5614, 0.3191], ["Sr", "3a", 0, 0, 0.4622], ["Sn", "9b", 0.0149, 0.4426, 0.9172], ["Se", "9b", 0.0268, 0.4331, 0.6545], ["Se", "9b", 0.0312, 0.8372, 0.2918], ["Se", "9b", 0.1719, 0.0545, 0.6874]], "relaxed_in": "r²SCAN+rVV10", "starting_structure": "a measured one from the Crystallography Open Database"}, "ground_state": {"method": "r²SCAN+rVV10", "program": "dft", "energy_above_hull_meV_per_atom": 0, "magnetic_order": "none"}, "notes_on_the_results": {"notes": ["Where the asymmetry is near 1, Vzz's sign and axis say little."]}, "run_times": {"this_property": ["r²SCAN+rVV10 single point with electric field gradients (17 atoms, 80 k-points): 19 s on 16 vCPUs (AMD EPYC)."]}}